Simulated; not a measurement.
{"material": "amorphous SiO₂/largely crystalline HfO₂ with an oxide layer of Ce", "family": "dipole layers between amorphous silica and largely crystalline hafnia", "design": {"dopant": "Ce", "codopant": null, "share": 50}, "added_cations_1e14_per_cm2": {"Ce": 7.26}, "method": "Learned potentials made this structure. NEP89 quenched the two films, and PET-MAD relaxed them, and then, with every mass set to 25 u, melted the middle of the stack at 5000 K, held it at 3200 K for 4.5 ps, cooled it to 1400 K in 9 ps and then to 100 K, and relaxed it. r²SCAN at 500 eV (PAW, Γ point, dipole correction) then relaxed it for up to 12 steps, towards 0.12 eV/Å. Atoms tagged 0 stayed where the potentials put them, and those tagged 2 moved as one body. The undoped stacks' and crystalline oxides' values were calculated beforehand in the DFT code, with the same PAW files. A threshold shift is the vacuum step of a blank, which is the same stack with a layer of HfO₂, less this stack's.", "check_against_measurements": "This method missed its check: for six elements, differences between mean shifts were 0.32 V off, where 0.25 was allowed and predicting no change gives 0.44. That supports a large change's direction, and not its size. The other quantities are unchecked. No measured shift was compared for Ce.", "limits": "There is no silicon channel, gate metal or fixed charge, and the layer was put at the interface by hand. The potentials have no explicit long-range electrostatics. PET-MAD's energies favour large dipoles more than r²SCAN's do, so it probably exaggerates differences between layers. The slab's free faces can set its gap. The melt's height is fixed by an assumed volume for each oxide, which the added thickness mostly repeats.", "note": "This is one small glass. Its step scatters from glass to glass by 0.6 to 1.2 V, depending on the layer, so only the mean of many is a prediction. A state's shares are as the DFT code divides it among the atoms, and another division would give other shares.", "zero_of_the_shifts": "The blank only adds HfO₂ to HfO₂, which should shift nothing, yet its vacuum step lies 0.26 ± 0.05 V from that of the stack with no layer, for an unknown cause. So the zero of these shifts is unsure by about that much, and those from the blank were mostly more negative than the measured ones.", "threshold_shift_of_all_cells_V": {"mean": -0.481, "standard_error": 0.057, "cells": 124, "mean_from_the_stack_with_no_layer": -0.22}, "r2SCAN": {"vacuum_step_hafnia_less_silica_eV": 0.084, "slab_gap_eV": 1.153, "highest_filled_state_shares": {"O": 0.95, "Si": 0.0, "Hf": 0.05, "Ce": 0.0}, "lowest_empty_state_shares": {"O": 0.03, "Si": 0.0, "Hf": 0.0, "Ce": 0.97}, "threshold_shift_V": -0.857, "largest_force_left_eV_per_angstrom": 0.08, "dopants": {"Ce": {"effective_coordination_number": 4.42, "oxygen_bond_angstrom": 2.191, "share_of_its_oxygens_on_Si": 0.32, "share_of_its_oxygens_on_Hf": 0.54}}, "Si_O_Si_bridges": 44, "oxygens_on_one_Si": 9, "O_O_bonds": 0}, "structure_from_the_learned_potentials": {"cell_angstrom": [10.5, 10.5, 30.0], "elements": "O O O O O O Si O O O O Si O Si O O O O O O Si Si O O O Si O O Si Si O O Si O O O Si Si O O O Si O Si O Si O O O O O Si Si Si O O Si Si O Si O Si O Si O O O Si O O O Si O O O Hf O O O Hf Hf Hf O O O Hf Hf O O O O O O O O O O O Hf O O Hf O Hf O Hf O O Hf Hf O O Hf O O Hf Hf Hf O O O O O Hf Hf Hf O O O O O O Hf O O O Hf Hf O O Hf Hf O O O O O O O O O Ce O O Ce Ce Ce O O O Ce O O Ce O Ce O Ce", "tags": "100011010110110101000100011010111101001101001011100110001101101100100010121122221211212212122221111112212112212121122112222121111212211211122212111111111111111111111111", "positions_angstrom": [[9.103, 4.253, 18.743], [0.661, 9.747, 8.438], [6.392, 0.08, 6.173], [7.056, 6.276, 8.063], [8.732, 1.181, 12.308], [6.506, 4.43, 9.844], [3.548, 4.322, 8.685], [0.836, 1.795, 12.747], [1.014, 5.761, 5.815], [2.074, 9.033, 10.79], [5.493, 6.972, 13.165], [2.032, 4.522, 6.114], [3.05, 6.314, 12.296], [6.367, 9.282, 10.196], [0.21, 8.219, 6.32], [8.543, 2.113, 9.754], [8.786, 9.761, 7.163], [3.369, 5.32, 9.92], [6.623, 9.384, 8.587], [3.448, 2.837, 9.332], [7.683, 5.137, 8.994], [3.453, 9.925, 10.601], [4.848, 4.446, 7.715], [6.923, 8.059, 6.238], [3.56, 4.6, 5.462], [10.248, 6.515, 9.798], [6.077, 10.108, 13.18], [0.083, 6.417, 8.226], [0.623, 9.38, 10.02], [8.781, 2.547, 8.187], [6.993, 8.055, 11.085], [4.959, 4.733, 14.544], [4.57, 0.232, 13.3], [3.334, 6.59, 14.615], [0.452, 0.403, 6.06], [2.075, 3.912, 11.936], [10.4, 6.648, 6.616], [6.131, 1.59, 6.74], [0.918, 5.862, 10.678], [8.077, 7.504, 13.461], [1.228, 3.154, 5.665], [2.358, 5.326, 11.204], [7.602, 1.926, 7.3], [0.953, 1.858, 6.626], [10.176, 8.088, 10.225], [5.069, 4.354, 6.109], [8.806, 5.811, 9.978], [4.77, 9.044, 10.367], [6.835, 2.788, 11.776], [2.431, 1.623, 7.235], [10.278, 2.245, 7.68], [1.336, 3.268, 13.241], [7.732, 1.579, 11.057], [3.51, 1.493, 8.428], [5.62, 2.829, 5.788], [5.017, 1.381, 7.894], [6.947, 7.033, 12.409], [6.297, 4.342, 11.454], [8.871, 6.285, 6.13], [4.316, 5.789, 13.371], [0.064, 0.17, 10.801], [7.275, 6.494, 6.471], [4.87, 4.619, 12.101], [10.316, 0.64, 12.344], [2.263, 4.556, 7.726], [8.531, 4.134, 8.055], [6.872, 0.267, 10.678], [10.399, 9.663, 6.992], [6.222, 5.468, 5.716], [3.064, 0.186, 9.237], [10.327, 9.906, 13.373], [7.186, 9.444, 7.052], [8.004, 4.337, 14.751], [3.958, 10.322, 24.526], [0.46, 9.31, 20.723], [9.208, 8.169, 20.394], [9.194, 2.675, 22.524], [7.454, 7.881, 24.48], [7.46, 10.324, 24.528], [5.705, 3.922, 24.108], [5.731, 2.955, 20.42], [7.457, 1.264, 23.003], [0.434, 4.011, 20.576], [5.719, 4.337, 18.889], [3.956, 2.629, 24.475], [0.428, 0.254, 19.314], [3.96, 6.509, 23.002], [9.207, 0.145, 22.714], [6.785, 8.561, 15.691], [3.955, 5.072, 24.534], [9.2, 1.535, 18.91], [2.2, 2.668, 22.523], [0.46, 5.068, 24.538], [9.202, 7.922, 22.523], [5.709, 0.146, 22.711], [0.37, 6.915, 13.609], [4.762, 1.61, 14.162], [7.499, 1.509, 20.894], [2.193, 2.952, 20.409], [7.412, 6.776, 20.826], [0.528, 6.821, 20.779], [5.71, 9.174, 24.1], [5.703, 2.672, 22.52], [2.529, 6.919, 16.525], [7.455, 5.073, 24.538], [9.19, 2.932, 20.378], [3.903, 0.836, 17.057], [0.45, 2.626, 24.479], [9.204, 3.923, 24.113], [5.701, 8.171, 20.305], [5.709, 5.393, 22.718], [3.904, 1.527, 20.84], [7.457, 6.512, 23.008], [3.948, 6.78, 20.806], [5.699, 6.831, 18.784], [2.211, 9.171, 24.101], [0.461, 6.506, 23.006], [7.484, 0.298, 19.262], [7.501, 5.82, 17.001], [2.216, 7.918, 22.516], [7.45, 2.63, 24.481], [3.964, 7.879, 24.474], [9.209, 5.396, 22.726], [2.216, 8.183, 20.347], [3.957, 1.26, 23.001], [4.013, 5.447, 19.178], [2.373, 6.928, 18.66], [4.274, 8.091, 16.68], [0.424, 1.506, 20.903], [0.466, 7.877, 24.472], [7.396, 9.309, 20.62], [2.209, 5.39, 22.716], [9.208, 9.175, 24.106], [4.011, 9.305, 20.495], [9.22, 9.591, 18.877], [0.458, 10.318, 24.531], [7.464, 5.513, 19.117], [3.868, 0.378, 19.131], [2.126, 9.623, 18.856], [2.205, 0.142, 22.712], [0.456, 1.258, 23.005], [2.206, 3.922, 24.108], [5.744, 2.944, 16.342], [5.71, 7.921, 22.516], [7.293, 5.475, 12.057], [2.326, 3.138, 14.522], [7.48, 4.048, 20.65], [3.932, 5.372, 17.017], [3.758, 0.386, 11.866], [5.767, 1.543, 19.015], [9.129, 6.84, 18.91], [9.703, 5.692, 14.822], [5.786, 9.636, 18.559], [3.694, 9.708, 14.205], [3.769, 3.129, 16.035], [5.199, 9.954, 16.214], [1.87, 8.323, 13.652], [2.093, 1.59, 18.935], [2.313, 4.273, 18.791], [0.061, 4.126, 13.71], [0.394, 5.473, 18.851], [1.567, 8.425, 15.629], [0.739, 5.829, 16.547], [8.007, 9.642, 14.153], [7.437, 0.749, 15.314], [5.822, 6.46, 16.196], [3.961, 4.04, 20.68], [6.749, 2.783, 14.504]]}, "structure_after_r2SCAN": {"cell_angstrom": [10.5, 10.5, 30.0], "elements": "O O O O O O Si O O O O Si O Si O O O O O O Si Si O O O Si O O Si Si O O Si O O O Si Si O O O Si O Si O Si O O O O O Si Si Si O O Si Si O Si O Si O Si O O O Si O O O Si O O O Hf O O O Hf Hf Hf O O O Hf Hf O O O O O O O O O O O Hf O O Hf O Hf O Hf O O Hf Hf O O Hf O O Hf Hf Hf O O O O O Hf Hf Hf O O O O O O Hf O O O Hf Hf O O Hf Hf O O O O O O O O O Ce O O Ce Ce Ce O O O Ce O O Ce O Ce O Ce", "tags": "100011010110110101000100011010111101001101001011100110001101101100100010121122221211212212122221111112212112212121122112222121111212211211122212111111111111111111111111", "positions_angstrom": [[9.002, 4.374, 18.61], [0.661, 9.747, 8.438], [6.392, 0.08, 6.173], [7.056, 6.276, 8.063], [8.695, 1.196, 12.279], [6.492, 4.443, 9.83], [3.548, 4.322, 8.685], [0.801, 1.796, 12.724], [1.014, 5.761, 5.815], [2.062, 9.038, 10.779], [5.442, 7.012, 13.129], [2.032, 4.522, 6.114], [3.01, 6.314, 12.253], [6.348, 9.306, 10.192], [0.21, 8.219, 6.32], [8.537, 2.122, 9.752], [8.786, 9.761, 7.163], [3.369, 5.334, 9.903], [6.623, 9.384, 8.587], [3.448, 2.837, 9.332], [7.683, 5.137, 8.994], [3.445, 9.928, 10.592], [4.848, 4.446, 7.715], [6.923, 8.059, 6.238], [3.56, 4.6, 5.462], [10.234, 6.517, 9.793], [6.05, 10.185, 13.161], [0.083, 6.417, 8.226], [0.608, 9.382, 10.016], [8.781, 2.547, 8.187], [6.995, 8.104, 11.097], [4.869, 4.773, 14.517], [4.53, 0.277, 13.267], [3.276, 6.657, 14.546], [0.452, 0.403, 6.06], [2.062, 3.891, 11.887], [10.4, 6.648, 6.616], [6.131, 1.59, 6.74], [0.907, 5.852, 10.65], [8.009, 7.52, 13.496], [1.228, 3.154, 5.665], [2.339, 5.311, 11.174], [7.602, 1.926, 7.3], [0.953, 1.858, 6.626], [10.162, 8.09, 10.225], [5.069, 4.354, 6.109], [8.797, 5.814, 9.98], [4.754, 9.034, 10.362], [6.81, 2.816, 11.753], [2.431, 1.623, 7.235], [10.278, 2.245, 7.68], [1.282, 3.287, 13.194], [7.696, 1.605, 11.041], [3.51, 1.493, 8.428], [5.62, 2.829, 5.788], [5.017, 1.381, 7.894], [6.91, 7.069, 12.405], [6.277, 4.374, 11.438], [8.871, 6.285, 6.13], [4.265, 5.82, 13.338], [0.04, 0.171, 10.787], [7.275, 6.494, 6.471], [4.852, 4.638, 12.086], [10.27, 0.654, 12.321], [2.263, 4.556, 7.726], [8.531, 4.134, 8.055], [6.816, 0.312, 10.649], [10.399, 9.663, 6.992], [6.222, 5.468, 5.716], [3.064, 0.186, 9.237], [10.264, 9.921, 13.343], [7.186, 9.444, 7.052], [7.954, 4.367, 14.645], [3.857, 10.471, 24.386], [0.351, 9.456, 20.581], [9.103, 8.307, 20.251], [9.094, 2.824, 22.384], [7.354, 8.031, 24.34], [7.359, 10.474, 24.388], [5.605, 4.072, 23.968], [5.632, 3.084, 20.29], [7.356, 1.413, 22.863], [0.339, 4.15, 20.435], [5.612, 4.458, 18.75], [3.855, 2.778, 24.335], [0.322, 0.384, 19.174], [3.86, 6.658, 22.862], [9.106, 0.294, 22.574], [6.718, 8.664, 15.645], [3.854, 5.221, 24.394], [9.091, 1.665, 18.762], [2.1, 2.818, 22.383], [0.36, 5.218, 24.398], [9.102, 8.072, 22.383], [5.608, 0.295, 22.571], [0.293, 6.963, 13.531], [4.681, 1.649, 14.135], [7.4, 1.657, 20.739], [2.096, 3.081, 20.282], [7.307, 6.925, 20.678], [0.435, 6.964, 20.628], [5.609, 9.323, 23.96], [5.602, 2.821, 22.38], [2.444, 7.018, 16.449], [7.355, 5.223, 24.398], [9.091, 3.061, 20.243], [3.769, 0.981, 16.937], [0.35, 2.776, 24.339], [9.104, 4.073, 23.973], [5.604, 8.3, 20.174], [5.608, 5.542, 22.578], [3.798, 1.673, 20.698], [7.356, 6.661, 22.868], [3.858, 6.932, 20.666], [5.615, 6.95, 18.634], [2.11, 9.32, 23.961], [0.36, 6.655, 22.866], [7.388, 0.441, 19.125], [7.438, 5.928, 16.855], [2.116, 8.067, 22.376], [7.349, 2.78, 24.341], [3.864, 8.029, 24.334], [9.108, 5.546, 22.586], [2.111, 8.323, 20.225], [3.856, 1.409, 22.861], [3.918, 5.571, 19.086], [2.279, 7.049, 18.536], [4.193, 8.175, 16.564], [0.323, 1.651, 20.748], [0.365, 8.026, 24.333], [7.29, 9.455, 20.464], [2.108, 5.54, 22.576], [9.107, 9.324, 23.966], [3.915, 9.448, 20.367], [9.118, 9.712, 18.72], [0.358, 10.467, 24.392], [7.376, 5.633, 19.004], [3.75, 0.507, 19.033], [2.027, 9.742, 18.721], [2.104, 0.292, 22.572], [0.355, 1.408, 22.865], [2.106, 4.072, 23.968], [5.66, 3.006, 16.279], [5.609, 8.07, 22.376], [7.263, 5.519, 12.033], [2.242, 3.198, 14.494], [7.378, 4.193, 20.521], [3.821, 5.463, 16.916], [3.744, 0.426, 11.822], [5.649, 1.66, 18.879], [9.032, 6.967, 18.774], [9.65, 5.714, 14.746], [5.658, 9.752, 18.405], [3.65, 9.73, 14.134], [3.646, 3.246, 16.088], [5.105, 10.081, 16.167], [1.83, 8.346, 13.559], [1.999, 1.722, 18.79], [2.247, 4.378, 18.656], [-0.012, 4.152, 13.583], [0.298, 5.598, 18.754], [1.47, 8.5, 15.528], [0.685, 5.877, 16.411], [7.962, 9.674, 14.188], [7.407, 0.829, 15.296], [5.733, 6.571, 16.113], [3.867, 4.185, 20.576], [6.664, 2.826, 14.475]]}, "run_times": ["melt and quench of 2 cells with the learned potential PET-MAD, 64 runs (168 atoms): 2,114 to 5,692 s each on 4 vCPUs (AMD EPYC, Intel Xeon).", "r²SCAN relaxation, 128 runs (168 atoms): 595 to 18,327 s each on 16 vCPUs (AMD EPYC, Intel Xeon).", "HSE06 single point, 4 runs (168 atoms): 548 to 1,435 s each on 16 vCPUs (AMD EPYC, Intel Xeon)."]}